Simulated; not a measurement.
{"formula": "CrRh6Zn", "space_group": "P4/mmm", "property": "Bader charges", "method": {"name": "r²SCAN, with Bader's analysis of the density", "program": "our DFT code", "known_error": "In our tests on over 100 crystals, our DFT code's and VASP's mean charges of an element differed by 0.01 e in the median, and by about 0.3 e at most, in perchlorates, where our DFT code's match a calculation with all the electrons."}, "notes": ["Sites are numbered by element in the order of the structure's list, and are given only where an element's atoms differ by 0.05 e or more.", "A Bader charge is not an oxidation state: in a salt it's usually smaller, and in an alloy it also counts how the atoms share the space.", "Our own script averages the atoms' charges, and gives any maximum of the density on a bond between two like atoms of a non-metal or metalloid to those atoms.", "Electrons between the atoms, as in an electride, count as an atom's unless the density has a maximum there.", "The remaining notes are on the crystal's structure and ground state.", "r²SCAN puts the magnetic metals Cr, Fe and Co too low in energy beside many of their compounds, so one that has been made can seem unstable, most of all where that element is among its competing phases.", "r²SCAN can give a metal moments that are too large, or that the real one lacks, and can choose the wrong order."], "structure": {"cell": {"a": 3.783, "c": 7.587}, "sites": [["Cr", "1a", 0, 0, 0], ["Rh", "1c", 0.5, 0.5, 0], ["Rh", "1d", 0.5, 0.5, 0.5], ["Rh", "4i", 0, 0.5, 0.2458], ["Zn", "1b", 0, 0, 0.5]], "relaxed_in": "r²SCAN", "starting_structure": "a calculated one from the Alexandria database"}, "values": {"mean_charges_e": {"Cr": 1.05, "Rh": -0.26, "Zn": 0.52}, "charges_of_unlike_sites_e": {"Rh1": -0.3, "Rh2": -0.21, "Rh3": -0.27}, "mean_basin_volumes_Å3": {"Cr": 9.4, "Rh": 14.8, "Zn": 10.4}}, "ground_state": {"method": "r²SCAN", "program": "our DFT code", "energy_above_hull_meV_per_atom": 34, "magnetic_order": "antiferromagnetic"}, "run_times": {"this_property": ["Our DFT code, r²SCAN single point with Bader charges (16 atoms, 400 k-points, spin-polarised): 30 s on 16 vCPUs (AMD EPYC)."]}}